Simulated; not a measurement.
{"formula": "LaAlS3", "space_group": "Pna2_1", "property": "refractive index and optical absorption", "method": {"name": "r²SCAN by independent particles, moved to HSE06's gap, without excitons, local fields, phonons or spin–orbit coupling", "program": "dft", "known_error": "In our tests on 54 crystals with direct gaps over 1.2 eV, it missed the refractive index measured below the gap by 3% on average, while Abbe numbers were about a quarter too high, and absorption near the edge was often only half the measured."}, "notes": ["r²SCAN misplaces the f levels of La, so the transitions from or to them are unreliable.", "The onsets share the error of HSE06's gap. In our tests on 150 semiconductors to which it gave 1 to 4 eV, HSE06 missed the measured gap by 0.3 eV on average, and was up to about 1 eV too narrow in ionic ones.", "Coordinates of k are in the reciprocal axes of the conventional cell.", "The remaining notes are on the crystal's structure and ground state.", "The gap in r²SCAN is typically 20 to 30% too narrow, by our tests."], "structure": {"cell": {"a": 10.437, "b": 21.994, "c": 6.107}, "sites": [["La", "4a", 0.0213, 0.2433, 0], ["La", "4a", 0.2, 0.558, 0.4882], ["La", "4a", 0.2451, 0.919, 0.4911], ["Al", "4a", 0.0226, 0.372, 0.5498], ["Al", "4a", 0.0267, 0.0959, 0.3813], ["Al", "4a", 0.2285, 0.2328, 0.5079], ["S", "4a", 0.0132, 0.3705, 0.19], ["S", "4a", 0.0296, 0.194, 0.5088], ["S", "4a", 0.0324, 0.1092, 0.0113], ["S", "4a", 0.0347, 0.462, 0.7171], ["S", "4a", 0.1449, 0.6749, 0.2213], ["S", "4a", 0.1677, 0.9421, 0.956], ["S", "4a", 0.1864, 0.3179, 0.7049], ["S", "4a", 0.2099, 0.0483, 0.4632], ["S", "4a", 0.2284, 0.7626, 0.6751]], "relaxed_in": "r²SCAN", "starting_structure": "a guess, made by putting other elements into another crystal's structure, and relaxing or resizing it with learned potentials"}, "values": {"refractive_index_at_long_wavelengths": 2.35, "electronic_permittivity": 5.52, "refractive_index_at_589_nm": 2.46, "refractive_index_at_589_nm_by_polarisation": {"along a": 2.49, "along b": 2.44, "along c": 2.45}, "birefringence_at_long_wavelengths": 0.044, "birefringence_at_589_nm": 0.051, "abbe_number": 17, "onset_of_direct_absorption_at_1_per_μm_eV": 3.79, "onset_above_band_gap_eV": 0.35, "onset_of_direct_absorption_at_10_per_μm_eV": 4.1, "direct_absorption_at_589_nm_per_μm": 0, "efficiency_of_an_ideal_solar_cell_0.5_μm_thick_by_direct_absorption_percent": 0.6}, "ground_state": {"method": "r²SCAN", "program": "dft", "energy_above_hull_meV_per_atom": 2, "magnetic_order": "none"}, "notes_on_the_results": {"notes": ["Every transition is moved up by 0.60 eV, which makes the least direct gap 3.49 eV, as in HSE06. The band gap in HSE06 is 3.44 eV, and without phonons nothing is absorbed between the two.", "The transition across r²SCAN's least direct gap, at a point near k = (0.33, 0, 0), is weak: its Kane energy 2|p|²/m is 0.05 eV, as a mean over polarisations (0.05 along a, 0.01 along b and 0.09 along c). That is summed over the 2 transitions within about 0.03 eV of the lowest. The first transition at that point whose mean Kane energy is 1 eV or more lies 0.69 eV higher.", "Some polarisation reaches 1 per μm at 3.74 eV, and at 3.86 eV all of them do, a spread of 0.12 eV. By axis, it is first reached at 3.74 eV along a, 3.80 eV along b and 3.86 eV along c.", "Up to 10 eV, the mean ε₂, smoothed by 0.1 eV, has a peak of 9.9 at 6.7 eV."]}, "run_times": {"this_property": ["HSE06 single point with band energies (60 atoms, 4 k-points, bands at 8 k-points): 97 s on 32 vCPUs (AMD EPYC).", "r²SCAN single point with independent-particle optics (60 atoms, 12 k-points, 6-point k-mesh for the optics, 593 bands, k·p interpolation between the k-points): 2.4 min on 16 vCPUs (AMD EPYC).", "r²SCAN single point with independent-particle optics (60 atoms, 12 k-points, 1 k-point for the optics, 259 empty bands): 99 s on 16 vCPUs (AMD EPYC).", "Together these used 1.9 vCPU-hours."]}}